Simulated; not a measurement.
{"formula": "Pr3IrO7", "space_group": "Cmcm", "property": "orbital make-up of the electronic states", "method": {"name": "r²SCAN, with Löwdin's projections of the states", "program": "our DFT code", "known_error": "In our tests on 61 crystals, our DFT code and VASP agreed within 0.05 eV on a centre and 1 point on a share nine times in ten, but another choice of orbitals often changes a share by 10 to 60% of itself, and typically moves a centre by 0.1 eV, or by 0.3 for an early metal's d and 0.7 for a metal's p."}, "notes": ["Our DFT code projects the states on free atoms' orbitals, made orthogonal by Löwdin's method, and our own script averages over energy, so counts and shares are approximate.", "A shell's centre is the mean energy of the middle 80% of its filled states, over all its element's atoms, and its marks are the means around their 10% and 90% points. Its count includes its share of the bonds, so a formally empty shell has one too.", "What a shell has below the lowest energy that is counted, as in the 2s bands of N, O and F, is left out, so its count can be short.", "Energies are from the valence-band top, and states are counted down to −12 eV. A shell may have gaps between its marks, so its centre is a mean and needn't be a level. Weight in a distant band can pull a mark far out, and the centre too.", "The shares of the highest filled and the lowest empty state are means over any states that are degenerate with them. Those within 0.3 eV can differ, since a flatter band nearby can outweigh that state.", "The rest of the states lies in shells that aren't named, such as most elements' outer s, or in no orbital, as between the atoms. Most metals' empty p shells aren't projected on, so their neighbours' counts and shares take in part of that weight.", "The d shell of Pr is wide enough to take in part of the neighbours' states, so its weight in the filled states can be too high.", "These states are calculated without spin–orbit coupling, which would split Ir 5d.", "The remaining notes are on the crystal's structure and ground state.", "A real form can lie above another if it is made at high pressure or temperature. DFT can also misrank two forms, as r²SCAN puts rutile above anatase, and hcp Co above bcc.", "Pr is calculated as trivalent, with its 4f electrons held in the core, so their moment and levels are left out. Its PAW file is pslibrary's, regenerated with an added f projector that was set by agreement with VASP.", "Pr's filled 4f level can really lie above the anions' bands, and narrow the gap greatly.", "The ground state's values with spin–orbit coupling are our DFT code's without it, plus the changes that VASP finds in r²SCAN, since our DFT code can't add it with our PAW files that hold 4f electrons in the core.", "The magnetic orders were compared without spin–orbit coupling, which is strong on Ir, and can change which is lowest.", "r²SCAN can choose the wrong magnetic order, or give one to a crystal that really has none."], "caution": "The crystal's structure or ground state is in some doubt; see the notes after the results.", "values": {"filled_shells": {"Pr 5d": {"electrons_per_atom": 1.2, "centre_eV": -3.34, "lower_mark_eV": -5.6, "upper_mark_eV": -1.7}, "Ir 5d": {"electrons_per_atom": 6.3, "centre_eV": -4.37, "lower_mark_eV": -6.7, "upper_mark_eV": -0.4}, "O 2p": {"electrons_per_atom": 4.9, "centre_eV": -3.08, "lower_mark_eV": -5.9, "upper_mark_eV": -1.4}}, "shares_within_0.3_eV_of_the_valence_band_top_percent": {"Ir 5d": 50, "O 2p": 42, "Pr 5d": 5, "the rest": 3}, "shares_within_0.3_eV_of_the_conduction_band_bottom_percent": {"Ir 5d": 54, "O 2p": 40, "Pr 5d": 3, "the rest": 3}, "shares_of_the_highest_filled_state_percent": {"Ir 5d": 50, "O 2p": 43, "Pr 5d": 4, "the rest": 3}, "shares_of_the_lowest_empty_state_percent": {"Ir 5d": 55, "O 2p": 38, "Pr 5d": 4, "the rest": 3}}, "structure": {"cell": {"a": 11.129, "b": 7.445, "c": 7.567}, "sites": [["Pr", "4a", 0, 0, 0], ["Pr", "8g", 0.2204, 0.3112, 0.25], ["Ir", "4b", 0, 0.5, 0], ["O", "4c", 0, 0.4098, 0.25], ["O", "8g", 0.131, 0.0278, 0.25], ["O", "16h", 0.1254, 0.3184, 0.541]], "relaxed_in": "r²SCAN", "starting_structure": "a calculated one from the Materials Project"}, "ground_state": {"method": "r²SCAN", "program": "our DFT code", "energy_above_hull_meV_per_atom": 6, "magnetic_order_without_4f_moments": "antiferromagnetic"}, "notes_on_the_results": {"notes": ["The remaining notes are on the crystal's structure and ground state.", "The crystal lies 6 meV per atom above another structure of this formula, one built by analogy with a form of Pr₃MoO₇, in space group P2_12_12_1.", "The ground state's band edges weren't searched for again with spin–orbit coupling, so its gap with that may be too wide.", "Without a U, the gap in r²SCAN of a compound with moments on an open d shell can be several times too narrow.", "By the formula's charges, its Ir has four 5d electrons, and in an octahedron spin–orbit coupling usually leaves such an ion with no moment (J = 0). So the real crystal may well have no moments on Ir, and no order of them. In our tests K₂OsBr₆ and Ba₂YIrO₆ kept their moments even with the coupling, though both are really non-magnetic (Warzanowski et al., doi:10.1103/PhysRevB.108.125120, 2023; and Hammerath et al., arXiv:1707.06027, 2017)."]}, "run_times": {"this_property": ["Our DFT code, r²SCAN single point with density of states (44 atoms, 60 k-points, 360-point k-mesh for the density of states, spin-polarised): 3.3 min on 16 vCPUs (AMD EPYC)."]}}